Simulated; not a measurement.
{"formula": "NiAl2O4", "space_group": "Imma", "property": "dielectric response", "method": {"name": "PBEsol+U (U = 6.2 eV on Ni) perturbation theory, at 0 K, in its magnetic order", "program": "dft", "known_error": "In our tests of PBEsol on magnetic insulators, nearly all with a U, the electronic permittivity was typically 17% above the measured one (17 crystals, whose mean errors ran from 5 to 40%), and the static one typically 15% off, mostly too high, and at worst by about 43% (19, many measured at room temperature)."}, "notes": ["The indices and the reflectance, at normal incidence, hold well below the gap and above the vibrations, and the polarisability is by Clausius and Mossotti's relation. A single permittivity is a mean over directions, and the single index and the reflectance follow from the mean electronic permittivity. The principal indices are listed lowest first, and the birefringence is their spread.", "Tensors have x along a and y in the plane of a and b, and a Born tensor is that of the atom at its site's listed position, with a row for each direction of the field. An element's sites are numbered in the structure's order.", "The listed frequencies are harmonic, at Γ and transverse, with each degenerate set given once. Stability away from Γ wasn't calculated.", "The remaining notes are on the crystal's structure and ground state.", "In our tests on oxides of divalent Mn or Ni, the gap in r²SCAN with a U was mostly too narrow, by up to 1.8 eV.", "r²SCAN+U can choose the wrong magnetic order, or give one to a crystal that really has none."], "caution": "The crystal's structure or ground state is in some doubt; see the notes after the results.", "values": {"static_permittivity": 9.06, "electronic_permittivity": 3.64, "ionic_permittivity": 5.41, "refractive_index": 1.91, "principal_refractive_indices": [1.904, 1.905, 1.918], "birefringence": 0.015, "reflectance_below_the_gap": 0.098, "electronic_polarisability_Å3_per_formula_unit": 7.44, "static_permittivity_tensor": [[8.53, 0, 0], [0, 9.42, 0], [0, 0, 9.22]], "electronic_permittivity_tensor": [[3.62, 0, 0], [0, 3.68, 0], [0, 0, 3.63]], "born_charges_e": [{"site": "Ni", "mean": 2.03, "tensor": [[1.92, 0, 0], [0, 2.13, 0], [0, 0, 2.03]]}, {"site": "Al1", "mean": 2.95, "tensor": [[2.82, 0, 0], [0, 3.1, 0.1], [0, 0.08, 2.93]]}, {"site": "Al2", "mean": 2.98, "tensor": [[3.05, 0, 0.12], [0, 2.89, 0], [0.18, 0, 2.99]]}, {"site": "O1", "mean": -1.97, "tensor": [[-1.83, 0, 0], [0, -2.13, 0.15], [0, 0.21, -1.97]]}, {"site": "O2", "mean": -2.0, "tensor": [[-2.07, 0, 0.18], [0, -1.93, 0], [0.21, 0, -2.0]]}], "infrared_active_frequencies_cm-1": [216, 230, 237, 239, 256, 378, 441, 452, 471, 472, 493, 495, 530, 537, 582, 617, 632, 633, 658, 745], "permittivity_that_each_adds": [0.3, 0.11, 0.16, 0.02, 0.0, 0.04, 0.77, 0.21, 0.02, 0.96, 0.65, 0.74, 0.36, 0.29, 0.08, 0.31, 0.15, 0.2, 0.05, 0.0], "other_optical_frequencies_cm-1": [189, 208, 209, 239, 343, 348, 350, 380, 386, 411, 448, 491, 494, 516, 564, 566, 637, 644, 755], "highest_polar_longitudinal_frequency_cm-1": 801}, "measured": ["Measured on Al2NiO4 (alloy, Fd-3m): highest zone-centre phonon 748 cm⁻¹ (nanostructure, Raman).", "Measured on Ni(AlO2)2 (Fd-3m): refractive index 1.875 (at 589 nm).", "Measured on Al2NiO4 (alloy, Fd-3m): static permittivity 8.04 (microwave measurement)."], "structure": {"cell": {"a": 5.689, "b": 5.861, "c": 7.936}, "sites": [["Ni", "4e", 0, 0.25, 0.6344], ["Al", "4a", 0, 0, 0], ["Al", "4c", 0.25, 0.25, 0.25], ["O", "8h", 0, 0.0358, 0.2382], ["O", "8i", 0.2214, 0.25, 0.0096]], "relaxed_in": "r²SCAN+U (U = 2.4 eV on Ni)", "starting_structure": "a calculated one from the Materials Project"}, "ground_state": {"method": "r²SCAN+U", "program": "dft", "energy_above_hull_meV_per_atom": 60, "magnetic_order": "antiferromagnetic"}, "notes_on_the_results": {"notes": ["Perturbation theory here doesn't take r²SCAN+U with spin, so the crystal was relaxed again in PBEsol+U, with a U of 6.2 eV on Ni. These results are for that crystal, and the structure that is given is the one from which it began. The new cell is 0.6% larger, and its gap on the k-mesh is 3.24 eV.", "Of the 5.41 that the ions add to the mean permittivity, 0.96 comes from the vibration at 472 cm⁻¹ (kinetic energy 65% Al and 31% O), 0.77 from that at 441 cm⁻¹ (61% O and 39% Al) and 0.74 from that at 495 cm⁻¹ (58% Al and 36% O). The lowest vibration that adds 0.1 or more is at 216 cm⁻¹ (56% Ni, 22% O and 22% Al), and adds 0.30. The polar vibrations' mean frequency, weighted by what each adds and taken over inverse squares, is 415 cm⁻¹.", "The lowest optical vibration's kinetic energy is 93% Ni, and the highest one's 100% O.", "The structure's symmetry forbids piezoelectricity.", "The remaining notes are on the crystal's structure and ground state.", "The crystal's relaxation began in space group Fd-3m with 14 atoms in the primitive cell, and didn't keep that symmetry.", "The crystal lies 60 meV per atom above another structure of this formula, one from OQMD in space group P4_122."]}, "run_times": {"this_property": ["PBEsol+U single point (28 atoms, 36 k-points, spin-polarised): 14 s on 4 vCPUs (AMD EPYC).", "PBEsol+U single point (28 atoms, 150 k-points, spin-polarised): 27 s on 16 vCPUs (Intel Xeon).", "PBEsol+U relaxation (28 atoms, 36 k-points, spin-polarised, 8 steps): 26 s on 16 vCPUs (AMD EPYC).", "PBEsol+U single point with band energies, 3 runs (28 atoms, 150 k-points, spin-polarised): from 17 s (bands at 25 k-points) to 45 s (bands at 72 k-points) on 16 vCPUs (AMD EPYC), summing to 1.7 min.", "PBEsol+U DFPT Γ-point phonons, permittivity and Born charges with their ground state (28 atoms, 36 k-points, 144-point k-mesh for the field's response in a reduced basis, spin-polarised): 33 min on 16 vCPUs (AMD EPYC).", "Together these used 9.6 vCPU-hours."]}}